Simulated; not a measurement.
{"formula": "Ag2ScAsSe4", "space_group": "Imma", "property": "lattice thermal conductivity", "of": {"temperature_K": 300}, "method": {"name": "harmonic phonons by finite displacements in r²SCAN", "program": "Our DFT code for the forces and phonopy 4.13 for the interpolation, with our own scripts for the force constants and sums", "known_error": "In our tests of r²SCAN, 11 of 136 crystals with a measured structure had an imaginary mode, and in 7 crystals whose lowest mode was at 20i to 73i cm⁻¹, VASP's lay within 9 cm⁻¹ of it."}, "notes": ["In a metal an imaginary mode can depend on the functional: in our test on a compound without moments, one of about 70i cm⁻¹ in r²SCAN was a real 75 in PBEsol.", "The k-points can move a metal's low modes far: in our tests a denser mesh raised one by half in one metal, and made a large imaginary one real in another.", "Wavevectors q are in the reciprocal axes of the conventional cell.", "The remaining notes are on the crystal's structure and ground state.", "r²SCAN puts Cu's and Ag's filled d levels too high, so such a compound's gap is typically 0.6 to 1.1 eV too narrow, and can close."], "caution": "Some of these results are doubtful; see the notes after them.", "values": {"conductivity_W_per_m_K": null}, "structure": {"cell": {"a": 7.867, "b": 7.882, "c": 11.195}, "sites": [["Ag", "4a", 0, 0, 0], ["Ag", "4c", 0.25, 0.25, 0.25], ["Sc", "4b", 0, 0, 0.5], ["As", "4d", 0.25, 0.25, 0.75], ["Se", "8h", 0, 0.0091, 0.7443], ["Se", "8i", 0.2388, 0.25, 0.5076]], "relaxed_in": "r²SCAN", "starting_structure": "a calculated one from the Alexandria database"}, "ground_state": {"method": "r²SCAN", "program": "our DFT code", "energy_above_hull_meV_per_atom": 62, "magnetic_order": "none"}, "notes_on_the_results": {"notes": ["No conductivity was calculated, since the Boltzmann equation needs every phonon to be real.", "With so small a gap the electrons are smeared by 0.15 eV, as a metal's are, which can put some of them across it.", "There are imaginary modes at 4 of the 5 wavevectors that were calculated. The lowest calculated mode is 107i cm⁻¹ at q = (0, 1/2, 1/2). It has 54% of its kinetic energy on Se and 46% on As, and moves the atoms mostly along a. As moves furthest. So the crystal, as calculated, would distort at 0 K, unless zero-point motion prevents it. Heat can make such a structure stable, which harmonic phonons can't show."]}, "run_times": {"this_property": ["Our DFT code, r²SCAN single point (16 atoms, 128 k-points): 26 s on 4 vCPUs (AMD EPYC).", "Our DFT code, r²SCAN single point, 73 runs: from 21 s (16 atoms, 128 k-points) to 2.2 min (32 atoms, 64 k-points) on 16 vCPUs, summing to 61 min.", "phonopy, phonon spectrum and thermal properties from given force constants (16 atoms): 2 s on 4 vCPUs (AMD EPYC).", "phonopy, phonon density of states from given force constants (16 atoms): 2 s on 4 vCPUs (AMD EPYC).", "Together these used 16 vCPU-hours."]}}